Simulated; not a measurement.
{"formula": "CaBi2PdO6", "space_group": "R3", "property": "second-order optical susceptibility", "method": {"name": "r²SCAN perturbation theory to third order, for the electrons at low frequency with the ions held", "program": "The DFT code, with our own scripts for the figures over directions", "known_error": "In our tests on CdTe, ZnGeP₂, GaAs and ZnO, whose gaps in r²SCAN are under 1.5 eV, the largest entries were 1.2, 1.2, 1.35 and 3.2 times those measured with infrared light (ZnO's by Zu et al., arXiv:2304.14532), and a smaller entry was far rougher."}, "notes": ["The response has local fields but no excitons, and keeps r²SCAN's own gap, which is about 1.4 eV on its k-mesh, though a mesh can miss the band edges.", "d is half of χ⁽²⁾, in Voigt's notation with x along a and z along c. Symmetry, and Kleinman's at low frequency, gives the entries that aren't listed, and all change sign in the inverted crystal.", "A powder's d is Kurtz and Perry's root mean square over orientations, which ignores phase matching. The largest d is a size, without its sign.", "Where a cation has a lone pair, as Pb, Bi and Sn can, r²SCAN can greatly overstate the polar distortion, as it did in PbTiO₃ and Sn₂P₂S₆.", "The tests that give the known error had no compound of Bi.", "The values leave out spin–orbit coupling.", "The remaining notes are on the crystal's structure and ground state.", "In our tests on compounds of Rh, Ir, Pd, Pt or Au with oxygen or a halogen, the gap in r²SCAN was typically 30 to 50% narrower than HSE06's, which may itself be too wide."], "values": {"powder_d_pm_per_V": 24.8, "largest_d_with_pump_and_harmonic_polarised_alike_pm_per_V": 36.7, "light_polarised_for_that_d": "at θ = 77° from z and φ = −37° from x", "d_pm_per_V": {"d22": -31.2, "d11": 12.2, "d33": 12.2, "d31": -9.07}, "refractive_indices_for_light_polarised": {"across c": 2.632, "along c": 2.532}, "miller_ratio_pm_per_V": 0.13}, "structure": {"cell": {"a": 5.8, "c": 14.47}, "sites": [["Ca", "3a", 0, 0, 0], ["Bi", "3a", 0, 0, 0.2189], ["Bi", "3a", 0, 0, 0.7254], ["Pd", "3a", 0, 0, 0.5151], ["O", "9b", 0.0062, 0.4121, 0.7779], ["O", "9b", 0.0457, 0.7636, 0.602]], "relaxed_in": "r²SCAN", "starting_structure": "a calculated one from the Alexandria database"}, "ground_state": {"method": "r²SCAN", "program": "dft", "energy_above_hull_meV_per_atom": 58, "magnetic_order": "none"}, "notes_on_the_results": {"notes": ["Miller's ratio is the powder's d over the cube of the mean linear susceptibility. The run bounds its own numerical error at 0.16 pm/V in an entry of d."]}, "run_times": {"this_property": ["r²SCAN DFPT Raman tensors and χ⁽²⁾ with their ground state (10 atoms, 4×4×4 k-mesh, further k-points of its own for the field's response): 30 s on 16 vCPUs (AMD EPYC)."]}}